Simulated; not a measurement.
{"formula": "CsHoCdTe3", "space_group": "Cmcm", "property": "point defect", "of": {"defect": "In on Cd's site"}, "method": {"name": "HSE06 supercell at one k-point, with the atoms held where r²SCAN+rVV10 left them after a search in PBEsol, and corrected for its size", "program": "VASP 6.6.1, with our DFT code for the band gap and the permittivities, and pydefect 0.10.1 for the correction"}, "notes": ["Charges from +1 to −1 were calculated, in a supercell of 48 atoms whose images lie 10.7 Å apart. There, at one mean-value k-point, away from Γ, VASP relaxed eleven defect structures with PBEsol, and then, with r²SCAN+rVV10, the best at each charge that the defect held. A relaxation stops, often at its first step in the second functional, once it is predicted to gain under 4 meV more in the first or 8 meV in the second, and that gain is counted. One that runs out of steps may have up to 50 meV left. The size correction (after Kumagai and Oba) uses a static permittivity of 7.3 to 14.3 by axis.", "Only the nearest neighbours are listed, so longer bonds may be left out.", "The remaining notes are on the crystal's structure and ground state.", "Ho is calculated as trivalent, with its 4f electrons held in the core, so their moment and levels are left out. Its PAW file is pslibrary's, regenerated with an added f projector that was set by agreement with VASP.", "The gap in r²SCAN+rVV10 is typically 20 to 30% too narrow, by our tests.", "With spin–orbit coupling a gap in r²SCAN+rVV10 is usually too narrow, so it needn't be nearer the real one than the gap without.", "The ground state's values with spin–orbit coupling are our DFT code's without it, plus the changes that VASP finds in r²SCAN, since our DFT code can't add it with our PAW files that hold 4f electrons in the core."], "caution": "Some of these results are doubtful; see the notes after them.", "values": {"host_band_gap_eV": 2.19, "stable_charges": null, "transition_levels": [{"charges": "+1/-1", "above_valence_band_eV": null, "below_conduction_band_eV": null}]}, "structure": {"cell": {"a": 4.476, "b": 16.729, "c": 11.731}, "sites": [["Cs", "4c", 0, 0.2512, 0.25], ["Ho", "4a", 0, 0, 0], ["Cd", "4c", 0, 0.5414, 0.25], ["Te", "4c", 0, 0.936, 0.25], ["Te", "8f", 0, 0.3758, 0.5442]], "relaxed_in": "r²SCAN+rVV10", "starting_structure": "a measured one from the Crystallography Open Database"}, "ground_state": {"method": "r²SCAN+rVV10", "program": "our DFT code", "energy_above_hull_meV_per_atom": 0, "magnetic_order_without_4f_moments": "none"}, "notes_on_the_results": {"notes": ["VASP then ran HSE06 on four of the defect's structures and on the perfect cell, with the atoms held. Those are the states that were stable in r²SCAN or might become so, and the hybrid hasn't tested any other charge. The valence-band top is the perfect cell's highest level, moved by r²SCAN's step from its k-point to the true top, and the gap of 2.2 eV is HSE06's by our DFT code. These values leave out spin–orbit coupling, which narrows the ground state's gap by 0.25 eV. The 4f electrons of Ho are held in the core, so any band edge, level or trapping that they would bring is left out.", "As the Fermi level rises through the gap, the defect's charge seems to go from +1 to −1. (+1/−1) isn't settled: at a charge of 0, the study in r²SCAN, with self-interaction taken out, traps its electron, and the hybrid binds it less than that study does, and by under 0.6 eV if at all, on a structure from that study. Whatever that state's energy, the charges +1 and −1 cross 1.74 eV above the valence-band top and 0.45 eV below the conduction-band bottom, so the donor level is at least that deep. The charge of −1 may not be stable at all, since the state at a charge of 0 may lie lower.", "Counting from the valence-band top, the study from r²SCAN+rVV10's energies, in the same gap, has (+1/0) at 1.50 eV; (0/−1) unsettled at 1.80 eV. That study's energy at a charge of 0 isn't plain r²SCAN's, whose self-interaction tends to spread a carrier. The trapped electron's energy is taken from its orbital, as calculated in the same structure without that carrier. Not all of that study's levels are settled.", "At a charge of +1, it has 4 Te at 2.75 to 2.80 Å, where Cd had 4 Te at 2.78 to 2.85 Å. At a charge of −1, it has 4 Te at 2.90 to 3.11 Å and 1 Ho at 3.10 Å, where Cd had 4 Te at 2.78 to 2.85 Å, and lies 0.4 Å off the site.", "With self-interaction taken out, the study in r²SCAN traps an electron 0.69 eV from the conduction-band bottom, at a charge of 0. Methods can differ by half an eV or more on such a carrier, even on one structure.", "These further numbers aren't settled. A state at a charge of 0 isn't counted, since a carrier is bound less than in r²SCAN with its self-interaction taken out. If it is counted, then by HSE06's own states, at +1, 0 and −1, the metastable (+1/0) lies 0.34 eV below the conduction-band bottom.", "The remaining notes are on the crystal's structure and ground state.", "The ground state's band edges weren't searched for again with spin–orbit coupling, so its gap with that may be too wide."], "on_the_method": {"known_error": "Twenty donors' levels were 0.13 eV from measured ones on average, but the eight deeper than 0.1 eV were 0.3 off and the worst 1.2."}}, "run_times": {"this_property": ["Our DFT code, r²SCAN single point, 2 runs (12 atoms): 14 s (24 k-points) and 29 s (120 k-points) on 4 vCPUs (Intel Xeon).", "Our DFT code, r²SCAN single point with band energies (12 atoms, 24 k-points, bands at 48 k-points): 6 s on 16 vCPUs (AMD EPYC).", "Our DFT code, r²SCAN single point with band energies, 2 runs (12 atoms): 20 s (24 k-points, bands at 8 k-points) and 31 s (81 k-points, bands at 4 k-points) on 4 vCPUs (Intel Xeon).", "Our DFT code, HSE06 single point with band energies (12 atoms, 24 k-points, bands at 1 k-point): 2.5 min on 16 vCPUs (AMD EPYC).", "Our DFT code, r²SCAN DFPT Γ-point phonons, permittivity and Born charges with their ground state (12 atoms, 48 k-points, 256-point k-mesh for the field's response in a reduced basis): 9.7 min on 16 vCPUs (AMD EPYC).", "pydefect, finite-size charge corrections, 16 runs: 2 to 3 s each on 4 vCPUs, summing to 34 s.", "Its runs, timed or not, include those on the perfect crystal, and the semilocal search for the defect's structures."]}}